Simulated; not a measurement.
{"property": "core-level binding energies and their shifts (XPS)", "surface": "α-cristobalite SiO₂(101) with 4.9 single silanols per nm²", "species": "Ga(iPr)3 (triisopropylgallium), adsorbed whole. Its Ga is bonded to 1 O of the surface.", "structure_from": "r²SCAN+rVV10 in our DFT code relaxed it, after a search with a learned potential. It's the lowest structure found in which the adsorbate stays whole, and its reactions, which may lead lower, weren't searched for. In that functional it lies at -1.07 eV from the clean slab and the free adsorbate.", "series": ["Core levels after adsorption of compounds of Ga on α-cristobalite SiO₂(101) with 4.9 single silanols per nm², changing the ligands", "Core levels after adsorption of Ga(iPr)3 on the metals, nitrides and oxides that meet in selective deposition, changing the surface"], "slab": "The slab was cut from the bulk crystal, with two sheets of tetrahedra. Its lowest layers are held at the bulk's places, and their cut bonds are capped with H. Its top was annealed with the learned potential PET-MAD-S 1.6, and r²SCAN+rVV10 then chose among several forms. Here its cell has 64 O, 32 Si, 37 H, Ga and 9 C in all, on 1.63 nm², which makes 0.61 of the added species per nm².", "definition": "A binding energy is the energy that takes one electron out of that atom's core shell, with the other electrons relaxed and the nuclei held, as in the main line of an X-ray photoelectron spectrum (XPS). It counts from the clean face's vacuum level, with the substrate's own lines held where they are on the clean face, as spectra are aligned in practice. A measured spectrum counts from the sample's Fermi level, and so lies several eV lower, so it's the distances between the lines here, the substrate's included, that compare with one. A shift is this line less the other, so that a positive one is a higher binding energy. Its initial-state part is the change in the depth of the shell's Kohn–Sham level without a hole, and its final-state part is the rest, which is negative where the hole is better screened. Satellites, multiplets and vibrations are left out.", "method": "Plane-wave PAW DFT in VASP 6.6.1, in r²SCAN, HSE06 and PBEsol, all on that one structure, with a cutoff of 450 eV, real-space projectors, Gaussian smearing of 0.05 eV, the Γ point, and the Coulomb kernel cut off across the vacuum. The PAW files are O, Si_GW, H, Ga_d and C. Each energy is the difference of two self-consistent total energies, with and without the hole (ΔSCF). The hole is spherical and has no spin, and the rest of the core is frozen. The runs have no spin. The electron leaves the slab. Our own classical correction turns the thin slab, with a hole in every cell, into a thick solid with one hole. It treats the hole as a charge in a layered dielectric (after Komsa and Pasquarello, Phys. Rev. Lett. 110, 095505, 2013), whose permittivity is the slab's own answer to a field in r²SCAN. With a hole the bands' fillings are held, with few or no empty bands, so VASP's warnings of too few bands and of their order are expected. The energy is minimised until a step gains under 3 meV, or for at most 16 steps (twice, if those still gain over 30), in PBEsol from the ground state's orbitals, and then in each other functional from the last one's. That aims at the state which grows out of the ground state, though where the hole pulls an empty level down, electrons can drift into it. Charges are Bader's, from critic2, and count the hole's own. They're only a rough guide to a shift, since a hole makes its atom's basin swell, and the border between two atoms of one element moves easily. So a species' gain of Bader electrons overstates what the hole draws from the slab, most of all where its atom is bonded to the surface. A bond here is a distance within about 0.4 Å of the sum of two covalent radii.", "scale": "The calculation gives only differences, so each functional is made to match one measured line of each element, which no shift depends on: Ga 2p3/2 at 1116.4 eV from the Fermi level in gallium (as given by the X-Ray Data Booklet), with HSE06 made to match r²SCAN on GaMe3 gas instead; C 1s at 290.84 eV in CH4 gas (as given by Wang and Chong, 2025); O 1s at 539.9 eV in H2O gas (as given by Ozaki et al., 2016); Si 2p3/2 at 107.1 eV in SiH4 gas (our estimate from the 107.3 eV that Ozaki et al., 2016 give for Si 2p, which we take for the doublet's centre). ", "known_errors": "Our lab check was on OH, water and small molecules on oxides, half of them on TiO₂. r²SCAN missed 14 measured shifts between two lines of one element in one sample by 0.30 eV on average, or 11% of their mean size (HSE06 by 0.31 eV and PBEsol by 0.29 eV), and by 1.1 at most, and had the right sign in 14 of the 14 of 0.2 eV or more. It missed 4 distances between lines of unlike elements by 0.34 eV on average, or 0.16% (HSE06 by 0.26 eV and PBEsol by 0.53 eV), and by 0.5 at most. That met our own marks. It had no case like this one, with such a species on this sort of substrate, so these values' errors may be larger. The scale of Ga is set in a metallic crystal, and carries over to other materials less well. On such scales r²SCAN's binding energies of gases were off from measurements by -0.1 to +0.1 eV for Sn, -1.2 to -0.3 eV for Ti, -1.1 to -0.3 eV for Cr, +0.3 to +0.4 eV for Fe and +0.2 to +0.9 eV for Co (at most 0.3%), and no other element was tested. A distance between such a line and another element's has that error too, and shifts between like compounds should be surer. On the molecules by which we chose the PAW files, r²SCAN's shifts differed on average from those of all-electron PySCF, whose whole core relaxes, by 0.04 eV for Ga (2%; 4 molecules; 0.29 eV in the final-state part alone), 0.05 eV for C (1%; 10 molecules; 0.03 eV in the final-state part alone), 0.03 eV for O (2%; 8 molecules; 0.05 eV in the final-state part alone) and 0.18 eV for Si (7%; 6 molecules; 0.11 eV in the final-state part alone). In tests on a few insulators and semiconductors, a line moved by 0.03 eV on average and 0.16 at most with the holes twice as far apart, at the same coverage (21 holes, in PBEsol); by 0.03 eV on average and 0.10 at most with a thicker slab (9 holes, in PBEsol); by 0.01 eV on average and 0.08 at most with a finer k-mesh (15 holes, in PBEsol); by 0.03 eV on average and 0.13 at most with a cutoff of 600 eV and exact projectors (9 holes, in r²SCAN). Between our thin slabs of one compound, the distance of the substrate's own lines from each other varies by up to about 0.4 eV (0.7 in SrTiO₃). No shift of a surface species from a free molecule was checked against measurements, and such a one also has the error of the face's vacuum level. The lines are for this coverage, and include the field of the species in the other cells. In three PBEsol tests outside metals, a quarter of the coverage moved a line by 0.14 to 0.37 eV, or 14 to 27% of the species' change to the vacuum level. A line also depends on its structure: bonds 0.02 Å shorter moved one molecule's Hf 4f by 0.22 eV.", "substrate": {"about": "Its own lines are of a hole on one atom near the clean slab's middle, which is only 4 Å under its outermost atoms, moved by their initial-state shifts to the mean of that element's atoms there.", "binding_energy_eV": {"Si 2p3/2": {"r²SCAN": 108.64, "HSE06": 108.69, "PBEsol": 108.4}, "O 1s": {"r²SCAN": 537.97, "HSE06": 537.95, "PBEsol": 537.94}}, "electronic_permittivity_in_the_slab's_middle_in_r²SCAN": 2.2, "change_of_the_vacuum_level_from_the_clean_face's_in_r²SCAN_eV": 0.13}, "lines": [{"line": "Ga 2p3/2", "atom": "Ga1", "which_is": "Ga in Ga(iPr)3, bonded to 3 C, and to O of the surface", "atoms_like_it_with_itself": 1, "bond_lengths_ang": {"C": [1.99, 2.0, 2.01], "surface O": [2.19]}, "height_over_the_clean_face's_outermost_heavy_atom_ang": 2.0, "binding_energy_eV": {"r²SCAN": 1121.39, "HSE06": 1121.39, "PBEsol": 1121.26}, "shifts": [{"from": "free Ga(iPr)3's Ga bonded to 3 C", "eV": {"r²SCAN": -1.15, "HSE06": -1.15, "PBEsol": -1.18}, "initial-state_part_in_r²SCAN_eV": -0.55, "final-state_part_in_r²SCAN_eV": -0.6}], "in_r²SCAN": {"bader_charge_without_and_with_the_hole_e": [1.27, 1.5], "species'_gain_of_bader_electrons_with_the_hole": 0.09, "correction_for_the_hole's_images_already_included_eV": 2.28}}, {"line": "C 1s", "atom": "C2", "which_is": "C in Ga(iPr)3, bonded to H, 2 C and Ga", "atoms_like_it_with_itself": 3, "bond_lengths_ang": {"H": [1.1], "C": [1.53, 1.53], "Ga": [2.0]}, "height_over_the_clean_face's_outermost_heavy_atom_ang": 2.8, "binding_energy_eV": {"r²SCAN": 288.78, "HSE06": 288.82, "PBEsol": 288.92}, "shifts": [{"from": "free Ga(iPr)3's C bonded to H, 2 C and Ga", "eV": {"r²SCAN": -0.66, "HSE06": -0.66, "PBEsol": -0.67}, "initial-state_part_in_r²SCAN_eV": -0.13, "final-state_part_in_r²SCAN_eV": -0.53}], "in_r²SCAN": {"bader_charge_without_and_with_the_hole_e": [-0.28, -1.09], "species'_gain_of_bader_electrons_with_the_hole": 0.06, "range_of_the_like_atoms'_initial-state_shifts_from_this_one_eV": [-0.27, 0.08], "correction_for_the_hole's_images_already_included_eV": 2.33}}, {"line": "C 1s", "atom": "C3", "which_is": "C in Ga(iPr)3, bonded to 3 H and C", "atoms_like_it_with_itself": 6, "bond_lengths_ang": {"H": [1.09, 1.09, 1.1], "C": [1.53]}, "height_over_the_clean_face's_outermost_heavy_atom_ang": 1.3, "binding_energy_eV": {"r²SCAN": 289.38, "HSE06": 289.39, "PBEsol": 289.36}, "shifts": [{"from": "free Ga(iPr)3's C bonded to 3 H and C (the mean of 6 such atoms, at 290.23 eV in r²SCAN, which lie from 290.16 to 290.31)", "eV": {"r²SCAN": -0.85, "HSE06": -0.85, "PBEsol": -0.89}, "initial-state_part_in_r²SCAN_eV": -0.13, "final-state_part_in_r²SCAN_eV": -0.72}], "in_r²SCAN": {"bader_charge_without_and_with_the_hole_e": [0.12, -1.07], "species'_gain_of_bader_electrons_with_the_hole": 0.05, "range_of_the_like_atoms'_initial-state_shifts_from_this_one_eV": [-0.23, 0.35], "correction_for_the_hole's_images_already_included_eV": 2.23}}, {"line": "O 1s", "atom": "O4", "which_is": "surface O bonded to H and Si, and to Ga of the species", "atoms_like_it_with_itself": 1, "bond_lengths_ang": {"H": [0.97], "Si": [1.64], "species Ga": [2.19]}, "hydrogen_bonds": ["donated to O, 2.18 Å from the H"], "height_over_the_clean_face's_outermost_heavy_atom_ang": 0.0, "binding_energy_eV": {"r²SCAN": 538.69, "HSE06": 538.68, "PBEsol": 538.6}, "shifts": [{"from": "the substrate's own line", "eV": {"r²SCAN": 0.71, "HSE06": 0.73, "PBEsol": 0.66}, "initial-state_part_in_r²SCAN_eV": 0.68, "final-state_part_in_r²SCAN_eV": 0.03}], "in_r²SCAN": {"bader_charge_without_and_with_the_hole_e": [-1.48, -0.93], "correction_for_the_hole's_images_already_included_eV": 2.13}}], "agreement_of_the_functionals": {"shifts_whose_sign_they_agree_on": 4, "shifts_whose_sign_they_disagree_on": 0, "their_mean_span": "0.04 eV, or 5% of the shifts' mean size"}, "clean_face's_top_atoms'_binding_energies_in_r²SCAN_eV": ["O bonded to H and Si, 0.3 Å deep: 538.52", "O bonded to 2 Si, 1.3 Å deep: 538.13", "O bonded to 2 Si, 1.9 Å deep: 538.04", "O bonded to 2 Si, 2.9 Å deep: 537.98"], "structure": {"about": "In Å, with z along the outward normal. The atoms with lines are numbered, and the rest of the species and the slab's nearest atoms follow.", "cell_ang": [[12.857, 0.0, 0.0], [-2.052, 12.692, 0.0], [0.0, 0.0, 23.0]], "atoms": ["Ga1 0.00 0.00 0.00", "C2 -0.55 -1.77 0.75", "C3 -0.78 2.74 -0.69", "O4 -0.01 -0.72 -2.07", "C -0.63 -1.72 2.27", "C -1.88 -2.28 0.17", "H -1.38 -0.99 2.61", "H -0.90 -2.69 2.70", "H 0.33 -1.42 2.72", "H 0.23 -2.49 0.47", "H -2.69 -1.56 0.37", "H -2.18 -3.23 0.63", "H -1.81 -2.46 -0.91", "C 2.26 1.04 1.50", "C 1.90 0.60 0.08", "C 2.87 -0.47 -0.41", "H 3.29 1.43 1.55", "H 2.21 0.21 2.21", "H 1.60 1.83 1.88", "H 1.98 1.47 -0.58", "H 2.69 -0.74 -1.46", "H 3.91 -0.12 -0.35", "H 2.81 -1.39 0.18", "C -1.40 1.42 -0.24", "C -2.24 1.61 1.02", "H -1.52 3.54 -0.79", "H -0.04 3.08 0.04", "H -0.26 2.66 -1.65", "H -2.05 1.01 -1.04", "H -1.62 1.92 1.86", "H -3.00 2.40 0.89", "H -2.76 0.70 1.32", "H 0.03 -1.69 -2.12", "Si 0.14 0.11 -3.49", "H -3.31 2.20 -1.48", "H -3.32 -1.32 -1.59", "O 0.32 -1.00 -4.65", "O 1.38 1.13 -3.37", "O -1.21 0.94 -3.77", "O -3.97 2.73 -1.94", "O -3.64 -0.80 -2.33", "O 2.48 -2.19 -3.80", "O -2.36 4.38 -3.34", "O 0.23 -3.84 -2.41", "H 1.12 -3.91 -2.01", "O 0.16 4.52 -4.04", "O -2.90 -2.86 -3.86", "O 3.44 -3.78 -2.02", "Si 3.80 -3.05 -3.43", "O 5.07 -2.06 -3.35", "Si -3.62 3.36 -3.39", "Si 1.35 -2.20 -4.95", "O 3.91 1.32 -4.05"]}, "run_times": ["the ground state of a slab in VASP, in PBEsol and then r²SCAN and then HSE06, with its answer to a field (143 atoms): 1,241 s on 16 vCPUs (Intel Xeon).", "a core hole of a slab in VASP, in PBEsol and then r²SCAN and then HSE06, 4 runs (143 atoms): 749 to 1,103 s each on 16 vCPUs (AMD EPYC, Intel Xeon)."]}